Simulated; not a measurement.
{"formula": "AlWO4", "space_group": "C2/m", "property": "point defect", "of": {"defect": "S on O's site", "site": ["O", "4i", 0.3851, 0, 0.2226]}, "method": {"name": "HSE06 supercell at one k-point, with the atoms held where r²SCAN left them after a search in PBEsol, and corrected for its size", "program": "VASP 6.6.1, with our DFT code for the band gap and the permittivities, and pydefect 0.10.1 for the correction", "known_error": "This sort of defect wasn't checked systematically, but donors' levels deeper than 0.1 eV were 0.3 eV from measured ones on average, and anion vacancies' 0.5 eV."}, "notes": ["An electron that might trap itself beside it wasn't sought. Only the nearest neighbours are listed, so longer bonds may be left out.", "The remaining notes are on the crystal's structure and ground state.", "The gap in r²SCAN is typically 20 to 30% too narrow, by our tests."], "caution": "Some of these results are doubtful; see the notes after them.", "structure": {"cell": {"a": 9.112, "b": 5.72, "c": 4.56, "beta": 92.32}, "sites": [["Al", "4i", 0.2395, 0, 0.511], ["W", "4g", 0, 0.2721, 0], ["O", "4i", 0.0978, 0, 0.8001], ["O", "4i", 0.3851, 0, 0.2226], ["O", "8j", 0.1503, 0.2539, 0.3021]], "relaxed_in": "r²SCAN", "starting_structure": "a measured one from the Crystallography Open Database"}, "values": {"host_band_gap_eV": 2.34, "stable_charges": null, "transition_levels": [{"charges": "+2/0", "above_valence_band_eV": null, "below_conduction_band_eV": null}]}, "ground_state": {"method": "r²SCAN", "program": "our DFT code", "energy_above_hull_meV_per_atom": 0, "magnetic_order": "none"}, "notes_on_the_results": {"notes": ["Charges from +2 to −2 were calculated, in a supercell of 96 atoms whose images lie 10.8 Å apart. There, at one mean-value k-point, away from Γ, VASP relaxed 16 defect structures with PBEsol, and then, with r²SCAN, the best at each charge that the defect held. A relaxation stops, often at its first step in the second functional, once it is predicted to gain under 4 meV more in the first or 8 meV in the second, and that gain is counted. One that runs out of steps may have up to 50 meV left. The size correction (after Kumagai and Oba) uses a static permittivity of 9 to 31 by axis. Of three sites it is on the one that is lowest at a charge of 0, by 0.47 and 1.44 eV in PBEsol. Its other charges were started only there, and on another site its levels may differ.", "VASP then ran HSE06 on four of the defect's structures and on the perfect cell, with the atoms held. Those are the states that were stable in r²SCAN or might become so, and the hybrid hasn't tested any other charge. The valence-band top is the perfect cell's highest level, moved by r²SCAN's step from its k-point to the true top, and the gap of 2.3 eV is HSE06's by our DFT code. These values leave out spin–orbit coupling, which narrows the ground state's gap by 0.02 eV.", "The study in r²SCAN has these doubts. At a charge of +2, but for the move of the valence-band top to HSE06's, holes are bound hardly more deeply than in the perfect crystal, if at all, and may lie on the host. So that charge isn't counted. Whether a charge more positive than 0 is stable isn't known, since that turns on an energy that this method can't give. The hybrid ran only on its structures, so a level beside a charge of +2 isn't settled here either.", "As the Fermi level rises through the gap, the defect's charge seems to go from +2 to 0. (+2/0) isn't settled, and came out 0.93 eV above the valence-band top and 1.41 eV below the conduction-band bottom. It takes more than one electron at once (negative U), and there the charge +1 lies 0.10 eV higher. No negative state was found to be stable in the gap.", "Counting from the valence-band top, the study from r²SCAN's energies, in the same gap, has (+2/0) at 1.04 eV. Not all of that study's levels are settled.", "At a charge of 0, it has 1 Al at 2.15 Å and 2 W at 2.17 Å, where O had 1 Al at 1.91 Å and 2 W at 1.98 Å. At a charge of +2, it has 1 Al at 2.17 Å, 2 W at 2.17 Å and 4 O at 2.64 Å, where O had 1 Al at 1.91 Å, 2 W at 1.98 Å and 4 O at 2.62 Å.", "Not every starting structure settled in the search for a distortion that traps a hole at a charge of 0, so a lower state at a charge of +1 may have been missed."]}, "run_times": {"this_property": ["Our DFT code, r²SCAN single point (12 atoms, 80 k-points): 4 s on 4 vCPUs (AMD EPYC).", "Our DFT code, HSE06 single point with band energies (12 atoms, 126 k-points, bands at 4 k-points): 43 s on 16 vCPUs (AMD EPYC).", "Our DFT code, r²SCAN single point with band energies (12 atoms, 189 k-points, bands at 4 k-points): 7 s on 4 vCPUs (AMD EPYC).", "Our DFT code, r²SCAN DFPT Γ-point phonons, permittivity and Born charges with their ground state (12 atoms, 192 k-points, 256-point k-mesh for the field's response in a reduced basis): 5.9 min on 16 vCPUs (AMD EPYC).", "pydefect, finite-size charge corrections, 32 runs: 2 to 5 s each on 4 vCPUs (AMD EPYC), summing to 85 s.", "Its runs, timed or not, include those on the perfect crystal, and the semilocal search for the defect's structures."]}}